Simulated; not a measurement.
{"formula": "Ba14SrPt", "space_group": "Amm2", "property": "relaxed structure and formation energy", "method": {"name": "r²SCAN", "program": "dft", "known_error": "On alloys and other crystals with few anions or none in our tests, it missed measured formation enthalpies by 0.05 eV per atom and volumes by 1.5% on average. Its competing phases and elements may have used any of our builds. Put on one zero, their energies agreed within 0.13 meV per atom in nine of ten, but about one magnetic run in fifty ended in another state."}, "notes": ["DFT took every step of the relaxation. No distortion of lower symmetry was looked for, except any that an order of spins or orbitals brings, so the crystal may be unstable against one.", "The values with spin–orbit coupling rest on a further run, with no atom moved and the spins started along c. All the others leave it out.", "The hull is built from a list of measured and predicted phases of these elements, in the same method. Most of those were relaxed by a learned potential and then loosely by DFT, which in a few left the potential's cell as it was.", "In our tests the cohesive energies of 22 transition metals missed by 0.4 eV per atom on average, and a compound carries its elements' errors in proportion.", "The states at the Fermi level are averaged over about 0.1 eV.", "A label such as Ba1 counts that element's sites, in the structure's order.", "The formation energy is relative to bcc Ba, fcc Sr (ferromagnetic in r²SCAN, unlike the real metal; the moments lower that metal by about 8 meV per Sr atom) and fcc Pt.", "Our list of phases has no other structure of this formula, so none was compared.", "r²SCAN can give a metal moments that are too large, or that the real one lacks, and can choose the wrong order."], "caution": "Some of these results are doubtful; see the notes after them.", "values": {"formation_energy_eV_per_atom": -0.082, "energy_above_hull_meV_per_atom": 73, "cohesive_energy_eV_per_atom": 2.33, "band_gap_eV": 0.0, "states_at_fermi_level_per_eV_per_atom": 0.98, "unenhanced_sommerfeld_coefficient_mJ_per_K2_per_mol_of_atoms": 2.31, "density_g_per_cm3": 3.76, "volume_Å3_per_atom": 60.89, "magnetic_order": "ferrimagnetic", "kind_of_order_is_decided_in_this_method": false, "net_moment_μB_per_formula_unit": 0.35, "formation_energy_with_spin_orbit_eV_per_atom": -0.075, "band_gap_with_spin_orbit_eV": 0.0, "states_at_fermi_level_with_spin_orbit_per_eV_per_atom": 1.03, "dimensions_of_bonding": 3, "is_polar": true, "nearest_neighbours_Å": {"Ba–Pt": 3.3, "Ba–Ba": 3.94, "Ba–Sr": 4.19}, "neighbours": {"Ba1": "8 Ba at 4.43 to 4.63 Å", "Ba2": "10 Ba at 4.41 to 4.68 Å", "Ba3": "10 Ba at 4.19 to 4.88 Å and 1 Sr at 4.37 Å", "Ba4": "1 Pt at 3.30 Å, 7 Ba at 3.94 to 4.48 Å and 1 Sr at 4.22 Å", "Ba5": "11 Ba at 4.25 to 4.81 Å", "Ba6": "1 Pt at 3.33 Å, 8 Ba at 3.94 to 4.43 Å and 2 Sr at 4.38 and 4.75 Å", "Ba7": "1 Pt at 3.53 Å, 10 Ba at 3.97 to 4.90 Å and 1 Sr at 4.19 Å", "Sr": "12 Ba at 4.19 to 4.75 Å", "Pt": "8 Ba (2 at 3.30, 2 at 3.33 and 4 at 3.53 Å)"}, "energy_above_that_mixture_meV_per_atom": 73, "lower_form_from_a_second_start": {"space_group": "Cm", "cell": {"a": 17.208, "b": 28.645, "c": 8.805, "beta": 109.38}, "sites": [["Ba", "2a", 0, 0, 0], ["Ba", "2a", 0.0032, 0, 0.5568], ["Ba", "2a", 0.2153, 0, 0.4118], ["Ba", "2a", 0.2588, 0, 0.9443], ["Ba", "2a", 0.478, 0, 0.5226], ["Ba", "2a", 0.5207, 0, 0.0643], ["Ba", "2a", 0.7456, 0, 0.606], ["Ba", "2a", 0.7839, 0, 0.1379], ["Ba", "4b", 0.0191, 0.265, 0.5367], ["Ba", "4b", 0.1249, 0.3878, 0.8037], ["Ba", "4b", 0.1268, 0.1321, 0.8645], ["Ba", "4b", 0.1391, 0.3746, 0.316], ["Ba", "4b", 0.24, 0.233, 0.4534], ["Ba", "4b", 0.2662, 0.2665, 0.9699], ["Ba", "4b", 0.361, 0.1186, 0.7446], ["Ba", "4b", 0.3666, 0.3625, 0.701], ["Ba", "4b", 0.3681, 0.1223, 0.2465], ["Ba", "4b", 0.4963, 0.373, 0.273], ["Sr", "4b", 0.0116, 0.2615, 0.016], ["Pt", "4b", 0.1948, 0.3147, 0.6306]]}}, "structure": {"cell": {"a": 12.116, "b": 11.086, "c": 14.506}, "sites": [["Ba", "2a", 0, 0, 0], ["Ba", "2a", 0, 0, 0.4688], ["Ba", "4c", 0.2334, 0, 0.2352], ["Ba", "4c", 0.2846, 0, 0.8031], ["Ba", "4d", 0, 0.2133, 0.7324], ["Ba", "4e", 0.5, 0.236, 0.274], ["Ba", "8f", 0.3165, 0.1793, 0.5343], ["Sr", "2b", 0.5, 0, 0.032], ["Pt", "2b", 0.5, 0, 0.6642]], "relaxed_in": "r²SCAN", "before_relaxation": {"source": "a calculated one from the Alexandria database", "space_group": "Amm2", "cell": {"a": 12.109, "b": 11.119, "c": 14.075}, "sites": [["Ba", "2a", 0, 0, 0], ["Ba", "2a", 0, 0, 0.4724], ["Ba", "4c", 0.2352, 0, 0.2318], ["Ba", "4c", 0.2818, 0, 0.7871], ["Ba", "4d", 0, 0.2189, 0.7341], ["Ba", "4e", 0.5, 0.2357, 0.2638], ["Ba", "8f", 0.313, 0.185, 0.5206], ["Sr", "2b", 0.5, 0, 0.0188], ["Pt", "2b", 0.5, 0, 0.6456]]}}, "notes_on_the_results": {"notes": ["A second start reached a lower form with another magnetic state, so the kind of order isn't decided.", "Started from a learned potential's guess instead, DFT relaxes the crystal into another form, with space group Cm and 63.97 Å³ per atom, which is 26 meV per atom lower, and which the energy above the hull doesn't count. That form is ferromagnetic, with moments of up to 0.34 μB within atomic spheres.", "Neighbours in that form: Ba1 and Ba2 have 12 Ba at 3.92 to 4.96 Å. Ba3 and Ba8 have 11 Ba at 4.24 to 5.09 Å. Ba4 has 11 Ba at 4.27 to 4.64 Å. Ba5 has 10 Ba at 4.30 to 4.69 Å. Ba6 has 13 Ba at 4.27 to 5.05 Å. Ba7 has 12 Ba at 4.39 to 5.05 Å. Ba9 has 1 Pt at 3.19 Å, 10 Ba at 4.20 to 5.02 Å and 2 Sr at 4.27 and 4.54 Å. Ba10 has 1 Pt at 3.06 Å, 10 Ba at 4.21 to 4.64 Å and 1 Sr at 4.77 Å. Ba11 has 10 Ba at 4.23 to 4.94 Å and 1 Sr at 4.60 Å. Ba12 and Ba13 have 1 Pt at 3.05 to 3.13 Å, 9 Ba at 4.20 to 4.99 Å and 1 Sr at 4.29 to 4.57 Å. Ba14 has 1 Pt at 3.15 Å, 2 Sr at 4.18 and 4.53 Å and 8 Ba at 4.21 to 5.01 Å. Ba15 has 11 Ba at 4.25 to 5.17 Å and 1 Sr at 4.48 Å. Ba16 has 1 Pt at 3.13 Å, 11 Ba at 4.23 to 4.99 Å and 1 Sr at 4.69 Å. Ba17 has 11 Ba at 4.32 to 4.95 Å and 1 Sr at 4.96 Å. Ba18 has 11 Ba at 4.37 to 5.09 Å and 1 Sr at 4.52 Å [distorted icosahedron]. Sr has 12 Ba at 4.18 to 4.96 Å. Pt has 6 Ba at 3.05 to 3.19 Å [octahedron, angles 85 to 96°].", "The other values and the later notes are of the crystal, and not of that form.", "Relaxing the crystal in its magnetic order failed or led to another order, so its structure is not its own minimum."]}, "run_times": {"relaxation_and_ground_state": ["The learned potential PET-MAD, first guess at the structure, which DFT may not use (16 atoms): 20 s on 4 vCPUs (AMD EPYC).", "r²SCAN single point, 4 runs (16 atoms): from 57 s (45 k-points, light settings) to 4.3 min (16 k-points, spin-polarised) on 4 vCPUs (Intel Xeon), summing to 9.8 min.", "r²SCAN single point, 32 runs (spin-polarised): from 31 s (16 atoms, 48 k-points, light settings) to 9.6 min (32 atoms, 54 k-points) on 16 vCPUs, summing to 1.8 h.", "r²SCAN relaxation, 26 runs (spin-polarised): from 96 s (16 atoms, 16 k-points, 5 steps) to 94 min (32 atoms, 24 k-points, 30 steps) on 16 vCPUs, summing to 4.6 h.", "r²SCAN single point (32 atoms, 24 k-points, spin-polarised, light settings): 22 min on 16 vCPUs (Intel Xeon).", "r²SCAN relaxation, with its SCF unconverged (32 atoms, 24 k-points, spin-polarised): 12 min on 16 vCPUs (AMD EPYC).", "r²SCAN relaxation, unfinished (32 atoms, 24 k-points, spin-polarised): 5.0 h on 32 vCPUs (Intel Xeon).", "r²SCAN single point with band energies (32 atoms, 54 k-points, bands at 67 k-points, spin-polarised): 10 min on 16 vCPUs (AMD EPYC).", "r²SCAN single point with density of states (32 atoms, 12 k-points, 96-point k-mesh for the density of states, spin-polarised): 5.2 min on 16 vCPUs (Intel Xeon).", "r²SCAN+SOC single point with density of states (32 atoms, 12 k-points, 96-point k-mesh for the density of states): 11 min on 16 vCPUs (AMD EPYC).", "Together these used 279 vCPU-hours."]}}